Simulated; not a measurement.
{"formula": "Sr3Mn2ZrO9", "space_group": "P-3m1", "property": "orbital make-up of the electronic states", "method": {"name": "r²SCAN+U (U = 1.7 eV on Mn), with Löwdin's projections of the states", "program": "our DFT code", "known_error": "In our tests on eleven compounds of Cr to Ni, VASP's U, which acts on other orbitals than our DFT code's, gave the d states 1 to 9 points more of the valence edge, in one made the lowest empty state another band's, and moved the d states' centre up by up to 0.4 eV and the anion's p down by up to 0.6 in the five where those were compared, while another choice of orbitals often changes a share by 10 to 60% of itself."}, "notes": ["Our DFT code projects the states on free atoms' orbitals, made orthogonal by Löwdin's method, and our own script averages over energy, so counts and shares are approximate.", "A shell's centre is the mean energy of the middle 80% of its filled states, over all its element's atoms, and its marks are the means around their 10% and 90% points. Its count includes its share of the bonds, so a formally empty shell has one too.", "What a shell has below the lowest energy that is counted, as in the 2s bands of N, O and F, is left out, so its count can be short.", "Energies are from the valence-band top, and states are counted down to −12 eV. A shell may have gaps between its marks, so its centre is a mean and needn't be a level. Weight in a distant band can pull a mark far out, and the centre too.", "The U lowers the filled states of the shell that it acts on and raises the empty ones, so these figures depend on its size.", "The shares of the highest filled and the lowest empty state are means over any states that are degenerate with them. Those within 0.3 eV can differ, since a flatter band nearby can outweigh that state.", "The rest of the states lies in shells that aren't named, such as most elements' outer s, or in no orbital, as between the atoms. Most metals' empty p shells aren't projected on, so their neighbours' counts and shares take in part of that weight.", "The empty d shell of Sr is projected on for the shares, and not for the counts.", "The d shell of Sr is wide enough to take in part of the neighbours' states, so its weight in the filled states can be too high.", "The remaining notes are on the crystal's structure and ground state.", "In our tests on oxides, the gap in r²SCAN with a U missed measured ones by 0.5 eV on average, and was about as often too wide as too narrow.", "r²SCAN+U can choose the wrong magnetic order, or give one to a crystal that really has none."], "values": {"filled_shells": {"Mn 3d": {"electrons_per_atom": 4.8, "centre_eV": -4.09, "lower_mark_eV": -5.3, "upper_mark_eV": -1.2}, "Zr 4d": {"electrons_per_atom": 1.9, "centre_eV": -3.49, "lower_mark_eV": -5.1, "upper_mark_eV": -1.7}, "O 2p": {"electrons_per_atom": 5.1, "centre_eV": -2.34, "lower_mark_eV": -4.8, "upper_mark_eV": -0.6}}, "shares_within_0.3_eV_of_the_valence_band_top_percent": {"O 2p": 97, "Sr 4d": 2, "the rest": 1}, "shares_within_0.3_eV_of_the_conduction_band_bottom_percent": {"Mn 3d": 62, "O 2p": 24, "Zr 4d": 4, "the rest": 9}, "shares_of_the_highest_filled_state_percent": {"O 2p": 99, "the rest": 1}, "shares_of_the_lowest_empty_state_percent": {"Mn 3d": 66, "O 2p": 18, "Zr 4d": 7, "Sr 4d": 1, "the rest": 9}}, "structure": {"cell": {"a": 5.514, "c": 6.796}, "sites": [["Sr", "1a", 0, 0, 0], ["Sr", "2d", "1/3", "2/3", 0.3158], ["Mn", "2d", "1/3", "2/3", 0.8392], ["Zr", "1b", 0, 0, 0.5], ["O", "3e", 0.5, 0, 0], ["O", "6i", 0.1741, 0.8259, 0.6781]], "relaxed_in": "r²SCAN+U (U = 1.7 eV on Mn)", "starting_structure": "a calculated one from the Alexandria database"}, "ground_state": {"method": "r²SCAN+U", "program": "our DFT code", "energy_above_hull_meV_per_atom": 13, "magnetic_order": "antiferromagnetic"}, "run_times": {"this_property": ["Our DFT code, r²SCAN+U single point with density of states, 2 runs (15 atoms, 144 k-points, 1,152-point k-mesh for the density of states, spin-polarised): 51 to 77 s each on 16 vCPUs (AMD EPYC).", "Of these, the runs added for the analysis of the shells (methods run: r²SCAN+U) used 21 vCPU-minutes.", "Of these, the runs added for the analysis of the band edges (methods run: r²SCAN+U) used 14 vCPU-minutes.", "A calculation may also rest on runs that weren't added for it."]}}